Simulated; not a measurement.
{"formula": "Y2RhIrGa4", "space_group": "Amm2", "property": "optical response and colour of a metal", "method": {"name": "r²SCAN", "program": "dft", "known_error": "In our tests on 21 metals, its reflectance near 633 nm missed the measured one by 4 percentage points in the median, but by 19 to 28 in copper, TiN and AuAl₂, and in an earlier test by 38 in VN."}, "notes": ["The spectrum is that of independent particles, without local fields or spin–orbit coupling. The free electrons' damping isn't calculated, but taken as 0.1 eV. The transitions between bands are smeared by 0.1 eV, and their lifetimes, which would smooth peaks and dips, are left out.", "A reflectance is a flat surface's at normal incidence, and the colour is that of its mirror reflection in daylight. They and ε are means over polarisations. The film is free-standing and has that mean ε, and the sunlight is AM1.5G. The sphere is far smaller than the wavelength, and a value for a range is a mean over photon energy.", "The lowest plasmon is taken as the first energy at which ε₁ rises through zero with an ε₂ under 2, or under 5 if that zero is sharp. The strongest peak of energy loss can lie far higher. Over 8 eV ε₁ often grazes zero, so the plasmon can be many eV wide, and another zero could have counted. Its energy hasn't been tested against measurement."], "structure": {"cell": {"a": 6.697, "b": 4.289, "c": 10.119}, "sites": [["Y", "2a", 0, 0, 0], ["Y", "2b", 0.5, 0, 0.1598], ["Rh", "2a", 0, 0, 0.2838], ["Ir", "2b", 0.5, 0, 0.8739], ["Ga", "4c", 0.1935, 0, 0.7167], ["Ga", "4c", 0.3042, 0, 0.4416]], "relaxed_in": "r²SCAN", "starting_structure": "a calculated one from the Open Quantum Materials Database"}, "values": {"unscreened_plasma_energy_of_free_electrons_eV": 4.58, "least_unscreened_plasma_energy_over_polarisations_eV": 4.16, "polarisation_of_plasmon_and_onset": "along b", "lowest_plasmon_eV": 14.75, "interband_onset_eV": null, "reflectance_percent": {"450 nm": 45, "550 nm": 51, "633 nm": 55, "650 nm": 55}, "permittivity_at_633_nm": {"ε1": -1.0, "ε2": 18}, "interband_ε2": {"0.5 eV": 42, "0.75 eV": 33, "1 eV": 25, "1.25 eV": 23, "1.5 eV": 16, "2 eV": 17, "3 eV": 12, "5 eV": 9.8}, "plasmonic_quality_−ε1/ε2_at_633_nm": 0.06, "colour_CIELAB": {"L*": 77, "a*": 2, "b*": 6, "C*": 7}, "sunlight_absorbed_by_an_opaque_piece_percent": 43, "daylight_through_a_10_nm_film_percent": 31, "width_of_hyperbolic_range_eV": 0.0, "absorption_of_a_small_sphere_in_water_um2_per_um3": {"400 to 700 nm": 19, "700 to 1350 nm": 6.3}, "mean_interband_ε2_from_800_to_2500_nm": 27}, "ground_state": {"method": "r²SCAN", "program": "dft", "energy_above_hull_meV_per_atom": 24, "magnetic_order": "none"}, "notes_on_the_results": {"notes": ["The free electrons' plasma energy is 4.58 eV (4.2 along a, 5.3 along b and 4.2 along c). The plasmon is given for light polarised along b, where the crystal conducts best. That polarisation's ε₁ first rises through zero at 2.87 eV, but with an ε₂ of 6.7 that is too damped to count as a plasmon. The lowest zero that is sharp, or has little loss, is the plasmon at 14.75 eV.", "For light polarised along b, the ε₂ of the transitions between bands is already over 1 at 0.3 eV, the lowest energy that is looked at, so no onset is given. A clear window, in which it stays under 1 just above the plasmon, is looked for only where the plasmon lies under 5 eV.", "At 633 nm, by axis, ε is −2.6 + 20i along a, −7.3 + 14i along b and 6.9 + 20i along c. Depending on the polarisation, it reflects 57% along a, 61% along b and 49% along c, a contrast of 12 points.", "The absorption of a small sphere of it in water has no strong, clear peak between 0.5 and 5 eV, but rises to 52 μm² per μm³ by 5 eV. The sphere's plasmon needs ε₁ near −3.5 and a small ε₂.", "From 2.92 eV to 5.22 eV, ε₁ is negative for one polarisation and positive for another, and that is the widest of several such stretches. But to count as hyperbolic it has to be larger in size than ε₂ in both, and no such range is 0.05 eV wide. Within that stretch it comes nearest at 3.29 eV, where ε is 2.0 + 12i along a, 2.2 + 6.7i along b and −4.4 + 13i along c."]}, "run_times": {"this_property": ["r²SCAN single point with independent-particle optics (8 atoms, 480 k-points, 240-point k-mesh for the optics, 119 bands, k·p interpolation between the k-points): 90 s on 4 vCPUs (AMD EPYC)."]}}